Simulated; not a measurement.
{"property": "capture of carriers at a defect's level", "host": "α-quartz SiO₂", "formula": "SiO2", "space_group": "P3_221", "defect": "Mg on a site of Si next to an interstitial Cu", "symbol": "Mg_Si–Cu_i", "level": "(0/-1)", "series": ["Capture at the levels of Mg_Si–Cu_i in α-quartz SiO₂", "Capture at the (0/-1) level of Mg_Si in α-quartz SiO₂, alone and with a neighbouring defect", "Capture at the (0/-1) level of Cu_i in α-quartz SiO₂, alone and with a neighbouring defect"], "method": "Every value is calculated by DFT, and not measured, in our plane-wave PAW DFT code. Each is under its method's name: the screened hybrid HSE06; DD-r²SCAN, which is r²SCAN with a share of 1/ε∞ = 0.417 of unscreened exact exchange; the middle-range hybrid HISS; or plain r²SCAN, whose gap is too narrow. The cell has 144 sites, on r²SCAN's lattice, with one mean-value k-point and smooth cutoffs centred on 510 eV (HSE06 and HISS) and 540 eV (DD-r²SCAN and r²SCAN). Each charge's start came from a search of many sites, shapes and spins in r²SCAN and HSE06, on an earlier build. HSE06 relaxed those starts. To find two states that a downhill path joins, one charge's structure is then given the other charge and relaxed. Each method relaxed both states at those spins, and followed each along the line through the minima, with closed shells kept unpolarised. Lower electronic states were searched for at both minima's structures, and not at the other points. The points take a looser SCF tolerance than the default, which moved a test's energy by under 0.2 meV. Where the carrier leaves its orbital on the defect, the difference of the two curves is extended as a straight line. Levels have Kumagai and Oba's correction (Phys. Rev. B 89, 195205), and count from that method's own band edges. The ions beyond the cell are added, as a second vibration that a point charge displaces, to the relaxation energies, Huang–Rhys factors, light, barriers and cross-sections. Cross-sections follow Alkauskas, Yan and Van de Walle (Phys. Rev. B 90, 075202), on each method's anharmonic curves. All take HSE06's electron–phonon coupling with the bands within 26 meV of the edge, uncorrected for the cell's charge, and a point charge's Sommerfeld factor at HSE06's harmonic mean mass. That analysis is by our own code. There is no spin–orbit coupling, dispersion term, vibrational entropy or narrowing of the gap by vibrations.", "lab_check": {"result": "This kind missed most of the marks that were set before it was compared with measurements. Only its levels passed. The figures are HSE06's, mostly for Si, Ge and GaN, and no gate oxide or silicon nitride was checked.", "levels": "Passed in HSE06 and DD-r²SCAN, and missed in the other two. 55 of 57 were found, and missed by 0.13 eV on average (10% of the gap), and by up to 0.67. DD-r²SCAN's missed by 0.13, HISS's by 0.18 and r²SCAN's by 0.28. Differences within a host missed by 0.14 eV, which is 90% of their mean size, though those over 0.2 eV had the right sign in 93% of pairs. The only three in oxides (Ga₂O₃ and ZnO) were all about 0.4 eV too shallow (34 to 71% of their depth). HSE06's gaps of GaN and AlN are 8% too narrow, and the other hybrids' 5 to 16% too wide. Oxides' gaps may be further off.", "relaxation_energies": "Missed. 20 were too large by 0.17 eV on average (53% of the measured mean), as an offset and not a factor, and the other hybrids' were larger still. In GaN about 0.07 eV of that comes from how the measured ones are defined. Changes within a host were good to 28%, and those over 0.1 eV had the right sign in 96% of pairs. Ten phonon energies were 37% too low, largely as they leave out the ions beyond the cell.", "light": "Missed. All 16 energies were too low, by 0.45 eV on average (17%; DD-r²SCAN's missed by 12% and HISS's by 11%) and by up to 1.3 in ZnO, though changes over 0.2 eV within a host all had the right sign. Ten widths in GaN were within 11% on average, but their order was unreliable.", "cross_sections": "Missed badly. 30 of 44 got a value. The 16 that release under three times their relaxation energy were off by a median factor of 10, and by up to 10⁵. The other 14 were off by a median factor of about 6,000, and by up to 10¹⁰ or more, nearly all too low, as were all 7 at attractive centres.", "barriers": "Missed. The cross-sections' own had a value for only 11, which missed by 0.02 eV on average, or as much as their size. Of the 16 classical barriers on the curves, 8 were under 0.1 eV, and the rest were 0.12 to 2.3 eV. So a high barrier or a small cross-section here doesn't show that the real capture is slow."}, "known_error": "A random sample, of 69 levels of 25 defects, was repeated in HSE06 in a cell about twice as large, at one k-point. In gaps over 2 eV the levels moved by 0.3% of the gap on average, the relaxation energies by 1.5% of their mean and the barriers by 5% of theirs. In narrower gaps those were 1.3%, 7% and 27%, the last mostly in a few cases. Cross-sections typically moved under twofold, but at worst by over 10⁵ (in Ge). By the later, fuller set of those repeats, about one in nine distances between the minima, and one in seven Huang–Rhys factors, moved by 10% or more. Searching 26 crossings in all coordinates changed their barriers by about 20% of their mean, and lowered 5 by over 0.1 eV. In a small cell, VASP's HSE06 repeated 172 sums of the two relaxation energies to 0.3% of their mean in the wider gaps, and to 0.5% in the narrower. In one more it ended in another electronic state, and was 55% higher. A barrier that rests on an extended curve is rough. Searching 61 defects again, with three times the random moves, found a lower state at 7 of their 183 stable charges (4%).", "definitions": "Q is the mass-weighted distance along the straight line from the higher charge's minimum (x = 0) to the lower's (x = 1). A charge's relaxation energy is its energy at the other's structure above its own minimum. Its phonon energy is from the cell's curvature along Q about that minimum, and its Huang–Rhys factor counts the phonons in its relaxation. A barrier on the curves is the least classical energy at which the two states meet, with the carrier at its band's edge. Tunnelling or a crossing off the line can make a real activation energy far lower, and a repulsive centre's field adds to it. Marcus's is (released − λ)²/4λ, for the mean relaxation energy λ, where the two are within twofold. A capture is inverted if it releases more than the final charge's relaxation energy. Light's energies are vertical ones, between the level and that band's edge. They're given where they lie in the gap and both charges keep the carrier on the defect, and don't show that it glows. A width is at half height, for a Gaussian. It takes one vibration along the line for all those in the cell, and so is narrower than they would give wherever soft and stiff ones both take part. A cross-section is for direct capture by many phonons alone, into one final structure, and is the coefficient over √(3kT/m), with the density-of-states mass. It leaves out capture through excited or hydrogen-like states, other vibrations, Auger capture and light, so a real one can be far larger. The carrier is taken to be in its band, though many oxides trap holes by themselves. A host's atom between the sites, with an empty site beside it, has sometimes just swung aside by about 1 Å, with its bonds whole. A small v is a vacancy.", "notes_with_values_in_HSE06_unless_they_name_another_method": ["Some of these results are doubtful; see the notes after them."], "band_gap_eV": {"HSE06": 7.82, "DD-r²SCAN": 10.58, "HISS": 8.97, "r²SCAN": 6.61}, "level_above_valence_band_eV": {"HSE06": 3.99, "DD-r²SCAN": 6.13, "HISS": 4.63, "r²SCAN": 3.14}, "distance_between_the_minima_u½Å": {"HSE06": 4.2, "DD-r²SCAN": 5.14, "HISS": 4.37, "r²SCAN": 4.07}, "longest_move_of_an_atom_Å": {"HSE06": 0.39, "DD-r²SCAN": 0.43, "HISS": 0.39, "r²SCAN": 0.36}, "part_of_each_relaxation_energy_from_ions_beyond_the_cell_eV": 0.33, "states": [{"charge": 0, "net_spin_μB": 1, "structure_in_HSE06": "One Mg lies 0.45 Å from a 4-fold site of Si, with 4 O at 1.82 to 2.01 Å. One Cu lies between the sites, with 3 O at 1.83 to 1.95 Å. Those two atoms are 2.79 Å apart.", "relaxation_energy_eV": {"HSE06": 1.18, "DD-r²SCAN": 1.27, "HISS": 1.25, "r²SCAN": 1.02}, "phonon_energy_meV": {"HSE06": 22, "DD-r²SCAN": 19, "HISS": 22, "r²SCAN": 21}, "Huang_Rhys_factor": {"HSE06": 42.0, "DD-r²SCAN": 51.0, "HISS": 45.0, "r²SCAN": 36.0}}, {"charge": -1, "net_spin_μB": 0, "structure_in_HSE06": "One Mg lies 0.41 Å from a 4-fold site of Si, with 4 O at 1.84 to 1.96 Å. One Cu lies between the sites, with 4 O at 1.98 to 2.51 Å. Those two atoms are 2.70 Å apart.", "relaxation_energy_eV": {"HSE06": 1.24, "DD-r²SCAN": 1.38, "HISS": 1.32, "r²SCAN": 1.15}, "phonon_energy_meV": {"HSE06": 20, "DD-r²SCAN": 18, "HISS": 20, "r²SCAN": 20}, "Huang_Rhys_factor": {"HSE06": 47.0, "DD-r²SCAN": 61.0, "HISS": 51.0, "r²SCAN": 43.0}}], "electron_capture": {"reaction": "Mg_Si–Cu_i(0) + e⁻ → Mg_Si–Cu_i(-1)", "centre": "neutral", "energy_released_eV": {"HSE06": 3.83, "DD-r²SCAN": 4.46, "HISS": 4.34, "r²SCAN": 3.47}, "barrier_rests_on_an_extended_curve_in": "DD-r²SCAN", "barrier_on_the_curves_eV": {"DD-r²SCAN": "over 2.5"}, "Marcus's_barrier_eV": {"HSE06": 1.42, "DD-r²SCAN": 1.85, "HISS": 1.81, "r²SCAN": 1.31}, "emitted_light_eV": {"HSE06": 2.59, "DD-r²SCAN": 3.08, "HISS": 3.02, "r²SCAN": 2.32}, "its_width_at_0_K_eV": {"HSE06": 0.58, "DD-r²SCAN": 0.58, "HISS": 0.59, "r²SCAN": 0.57}, "absorbed_light_that_frees_the_carrier_eV": {"HSE06": 5.01, "DD-r²SCAN": 5.73, "HISS": 5.59, "r²SCAN": 4.49}, "doubts_on_the_cross_section": "In HSE06 the capture releases over three times its relaxation energy, where one vibration gives far too little, and other routes usually take over.", "direct_multiphonon_cross_section_at_300_K_cm²": {"HSE06": "under 1e-24", "DD-r²SCAN": "under 1e-24", "HISS": "under 1e-24", "r²SCAN": 2.3e-23}, "in_HSE06": {"coupling_eV_per_u½Å": 0.027, "coupling_taken_at": "Mg_Si–Cu_i(-1)", "Sommerfeld_factor_at_300_K": 1.0}}, "hole_capture": {"reaction": "Mg_Si–Cu_i(-1) + h⁺ → Mg_Si–Cu_i(0)", "centre": "attractive", "energy_released_eV": {"HSE06": 3.99, "DD-r²SCAN": 6.13, "HISS": 4.63, "r²SCAN": 3.14}, "barrier_rests_on_an_extended_curve_in": "HSE06, DD-r²SCAN and HISS", "barrier_on_the_curves_eV": {"DD-r²SCAN": "over 2.5", "HISS": "over 2.5"}, "Marcus's_barrier_eV": {"HSE06": 1.6, "DD-r²SCAN": "over 2.5", "HISS": 2.18, "r²SCAN": 0.97}, "emitted_light_eV": {"HSE06": 2.82, "DD-r²SCAN": 4.85, "HISS": 3.39, "r²SCAN": 2.11}, "its_width_at_0_K_eV": {"HSE06": 0.55, "DD-r²SCAN": 0.55, "HISS": 0.56, "r²SCAN": 0.53}, "absorbed_light_that_frees_the_carrier_eV": {"HSE06": 5.23, "DD-r²SCAN": 7.5, "HISS": 5.96, "r²SCAN": 4.29}, "doubts_on_the_cross_section": "In HSE06 the capture releases over three times its relaxation energy, where one vibration gives far too little, and other routes usually take over. An attractive centre often captures much faster through its hydrogen-like states.", "direct_multiphonon_cross_section_at_300_K_cm²": {"HSE06": "under 1e-24", "DD-r²SCAN": "under 1e-24", "HISS": "under 1e-24", "r²SCAN": 3.9e-22}, "in_HSE06": {"coupling_eV_per_u½Å": 0.0061, "coupling_taken_at": "Mg_Si–Cu_i(0)", "Sommerfeld_factor_at_300_K": 63.0}}, "agreement_between_methods": {"the_level_lies": {"in the gap's upper half": "HSE06, DD-r²SCAN and HISS", "in the gap's lower half": "r²SCAN"}, "the_lower_barrier_on_the_curves_is": {"the electron's": "HSE06, HISS and r²SCAN", "neither, within 0.05 eV or both too high": "DD-r²SCAN"}, "the_electron's_capture_is": {"inverted": "HSE06, DD-r²SCAN, HISS and r²SCAN"}, "the_hole's_capture_is": {"inverted": "HSE06, DD-r²SCAN, HISS and r²SCAN"}, "range_of_λ_among_the_hybrids_as_percent_of_its_mean": 9}, "atoms_in_HSE06": {"orbital_that_takes_the_carrier": "By Löwdin's projections at x = 0.5 and one k-point, which can make like atoms differ, it has 74% on Cu1 (mostly d), 11% on O4 (mostly p) and 9% on O2 (mostly p), and 0% on the half of the atoms that is furthest from the defect.", "bonds_and_near_distances_that_change_most_Å_from_0_to_-1": ["O2–Cu1 1.825 → 1.978", "O4–Cu1 1.893 → 2.006", "O5–Cu1 1.954 → 2.026", "O4–Mg1 2.008 → 1.954", "O2–Mg1 1.993 → 1.957", "Si1–O5 1.671 → 1.635"], "columns": "atom | place at x = 0, in Å from the defect's middle | move to x = 1, in Å | moments at x = 0 and 1, in μB | Bader charges likewise", "nearest_atoms": ["Mg1 | -1.35 0.14 0.31 | 0.04 0.01 -0.04 | 0.00 0.00 | 1.75 1.75", "Cu1 | 1.35 -0.14 -0.31 | 0.00 -0.04 0.33 | 0.75 0.00 | 1.27 0.69", "O1 | -2.27 1.54 1.02 | -0.01 0.04 -0.09 | 0.00 0.00 | -1.66 -1.66", "O2 | -0.03 0.81 -1.02 | 0.02 -0.04 -0.03 | 0.08 0.00 | -1.51 -1.60", "O3 | -2.25 -1.32 -0.34 | -0.04 0.05 -0.04 | 0.00 0.00 | -1.66 -1.66", "O4 | 0.31 -0.52 1.22 | -0.27 0.01 0.28 | 0.09 0.00 | -1.52 -1.60", "O5 | 3.12 -0.98 -0.32 | 0.06 0.03 -0.09 | 0.03 0.00 | -1.62 -1.65", "Si1 | 4.17 0.14 0.33 | 0.00 0.02 -0.06 | 0.00 0.00 | 3.34 3.35"]}, "curves_in_HSE06": {"columns": "x | Q in u½Å | the cell's energy in eV above its own minimum, of Mg_Si–Cu_i(0) | of Mg_Si–Cu_i(-1). Brackets mark a point that the curve leaves out, as one charge's electrons are changing their state there or before it, and a dash one that wasn't obtained.", "points": ["-1.47 | -6.18 | 2.638 | 5.823", "-1.12 | -4.68 | 1.424 | 4.206", "-0.76 | -3.17 | 0.619 | 2.865", "-0.39 | -1.63 | 0.155 | 1.772", "0.00 | 0.00 | 0.000 | 0.907", "0.25 | 1.05 | 0.059 | 0.506", "0.50 | 2.10 | 0.227 | 0.223", "0.75 | 3.15 | 0.493 | 0.055", "1.00 | 4.20 | 0.846 | 0.000", "1.39 | 5.85 | 1.566 | 0.138", "1.83 | 7.66 | 2.572 | 0.599", "2.26 | 9.50 | (3.790) | 1.402", "2.72 | 11.42 | – | 2.605"]}, "repeats": {"HSE06_in_72_sites_at_one_k_point": {"note": "An atom ended 0.3 Å from its start.", "level_above_valence_band_eV": 4.01, "distance_u½Å": 3.83, "relaxation_energies_eV": [1.19, 1.22], "barriers_eV": {"electron": 1.66, "hole": 2.32}, "sum_of_that_cell's_own_two_relaxation_energies_at_those_structures_eV": {"HSE06 in our DFT code": 1.579, "HSE06 in VASP 6.6.1, at 600 eV": 1.578}}}, "host_crystal": {"primitive_cell_Å": ["4.9192 0.0000 0.0000", "-2.4596 4.2602 0.0000", "0.0000 0.0000 5.4160"], "supercell_matrix": [[-2, 1, 0], [-2, -3, 0], [2, 1, 2]], "nearest_image_Å": 13, "means_over_directions_in_r²SCAN": {"optical_permittivity": 2.4, "static_permittivity": 4.5, "mean_longitudinal_optical_phonon_meV": 124}, "masses_of_one_band_and_valley_in_HSE06": {"electron": {"density_of_states": 0.49, "harmonic_mean": 0.49}, "hole": {"density_of_states": 4.2, "harmonic_mean": 3.0}}}, "notes_on_the_results": {"notes_with_values_in_HSE06_unless_they_name_another_method": ["The search for starts, in HSE06 or r²SCAN, met a state a little under its own lowest Mg_Si–Cu_i(0), at this charge or another, in which the host had rearranged further or another defect had formed. That state wasn't taken as a start.", "A level that involves a strongly relaxed state can depend on the cell. "]}, "run_times": ["HSE06 relaxation and search for lower electronic states in our DFT code, 3 runs (145 atoms): 18 to 25 s each on one H100.", "HSE06 in our DFT code: both charges' relaxations, the points of both curves, and the searches for lower electronic states, 2 runs (73 to 145 atoms): 79 to 154 s each on one H100.", "HSE06 relaxation of the perfect supercell, and band edges in the primitive cell, in our DFT code, 2 runs (72 to 144 atoms): 14 to 15 s each on one H200.", "HSE06 electron–phonon couplings with the band edges in our DFT code (145 atoms): 115 s on one H100.", "DD-r²SCAN in our DFT code: both charges' relaxations, the points of both curves, and the searches for lower electronic states (145 atoms): 224 s on one H100.", "DD-r²SCAN relaxation of the perfect supercell, and band edges in the primitive cell, in our DFT code (144 atoms): 14 s on one H200.", "HISS in our DFT code: both charges' relaxations, the points of both curves, and the searches for lower electronic states (145 atoms): 255 s on one H100.", "HISS relaxation of the perfect supercell, and band edges in the primitive cell, in our DFT code (144 atoms): 24 s on one H200.", "r²SCAN in our DFT code: both charges' relaxations, the points of both curves, and the searches for lower electronic states (145 atoms): 706 s on 32 vCPUs (AMD EPYC 9755).", "r²SCAN relaxation of the perfect supercell, and band edges in the primitive cell, in our DFT code (144 atoms): 10 s on 32 vCPUs (AMD EPYC)."]}